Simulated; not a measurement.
{"formula": "KBO2", "space_group": "R-3c", "property": "relaxed structure and ground state", "method": {"name": "LDA", "program": "dft", "in_general": "The crystal is relaxed with density functional theory in a plane-wave PAW code, using LDA, the local density approximation, with spin. DFT starts from a learned potential's guess (PET-MAD or PET-OMat) where that lies near the starting structure, and from the starting structure too where the guess goes far. A few collinear magnetic orders are tried wherever a moment survives, and the relaxation keeps the starting symmetry unless such an order lowers it. All this is at 0 K, for perfectly ordered crystals, without zero-point energy, spin–orbit coupling, a Hubbard U or long-range dispersion forces.", "caveats": ["Its PAW files were made for PBE, and in tests two programs' LDA formation energies typically differed by 0.01 eV per atom, and by 0.02 in oxides."]}, "values": {"volume_Å3_per_atom": 13.12, "density_g_per_cm3": 2.59, "formation_energy_eV_per_atom": -2.552, "band_gap_eV": 4.27, "least_direct_gap_eV": 4.27, "magnetic_order": "none"}, "structure": {"cell": {"a": 12.522, "c": 6.956}, "sites": [["K", "18e", 0.4391, 0, 0.25], ["B", "18e", 0.1147, 0, 0.25], ["O", "18e", 0.2193, 0, 0.25], ["O", "18e", 0.8902, 0, 0.25]], "relaxed_in": "LDA", "starting_structure": "a measured one from the Crystallography Open Database", "before_relaxation": {"space_group": "R-3c", "cell": {"a": 12.76, "c": 7.34}, "sites": [["K", "18e", 0.4387, 0, 0.25], ["B", "18e", 0.1111, 0, 0.25], ["O", "18e", 0.2157, 0, 0.25], ["O", "18e", 0.8916, 0, 0.25]]}}, "measured": ["Measured at an unlisted temperature: a = 12.760 Å and c = 7.340 Å (Schneider and Carpenter, Acta Crystallographica B 26, 1189, 1970; COD 2106433). The relaxed volume is 8.7% smaller. In the measured cell, the relaxed fractional coordinates put every atom within 0.05 Å of its measured place."], "notes_on_the_results": {"notes": ["Relaxed KBO₂: space group R-3c, 24 atoms in the primitive cell, 13.12 Å³ per atom, 2.59 g/cm³", "Neighbours: K has 7 O at 2.69 to 2.75 Å. B has 3 O (1 at 1.31 and 2 at 1.41 Å). O1 has 1 B at 1.31 Å and 5 K (2 at 2.70, 2 at 2.73 and 1 at 2.75 Å). O2 has 2 B at 1.41 Å (124° apart) and 2 K at 2.69 Å. The shortest K–B distance is 3.03 Å and K–K 3.26 Å.", "Formation energy: −2.552 eV per atom, from bcc K (space group Im-3m), α-rhombohedral B (space group R-3m) and O₂ molecules.", "Magnetism: no moments survive from a start with parallel spins.", "Band gap (LDA): 4.27 eV, direct, at Γ."]}, "run_times": {"this_calculation": ["LDA single point, 2 runs (24 atoms): 11 s (28 k-points, spin-polarised) and 15 s (135 k-points) on 4 vCPUs (AMD EPYC).", "LDA relaxation (24 atoms, 28 k-points, 7 steps): 15 s on 4 vCPUs (AMD EPYC).", "LDA single point with band energies, 2 runs (24 atoms, 32 k-points): 7 s (bands at 3 k-points) and 14 s (bands at 32 k-points) on 4 vCPUs (AMD EPYC).", "Together these used 4.1 vCPU-minutes."]}}